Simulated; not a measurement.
{"formula": "Na3Sm2TbTe6", "space_group": "C2/m", "property": "relaxed structure and formation energy", "method": {"name": "r²SCAN+rVV10", "program": "our DFT code"}, "notes": ["A learned potential took the relaxation's first steps, and DFT finished it. No distortion of lower symmetry was looked for, except any that an order of spins or orbitals brings, so the crystal may be unstable against one.", "The values with spin–orbit coupling rest on a further run, with no atom moved. All the others leave it out. In our tests on six compounds, our DFT code and VASP differed by 0.01 eV per atom on average in the coupling's effect on the formation energy.", "The hull is built from a list of measured and predicted phases of these elements, in the same method. Most of those were relaxed by a learned potential and then loosely by DFT, which in a few left the potential's cell as it was.", "A label such as Na1 counts that element's sites, in the structure's order.", "The formation energy is relative to bcc Na, rhombohedral Sm, hcp Tb (taken without spin, though weak 5d moments would lower that metal by about 20 meV per atom in r²SCAN with 4f frozen) and trigonal Te.", "Our list of phases has no other structure of this formula, so none was compared.", "Sm and Tb are calculated as trivalent, with their 4f electrons held in the core, so those moments and levels are left out. Their PAW files are pslibrary's, regenerated with an added f projector that was set by agreement with VASP.", "Holding 4f in the core leaves false steps in formation energy from one lanthanide to the next. The energy above the hull mostly cancels these steps. A frozen 4f shell overstates the lanthanides' contraction. In our r²SCAN tests against measured cells, insulators' volumes were typically 2% too large with Pr or Nd and 1 to 2% too small with Dy to Tm, against 0.5% too large with Y, La or Lu. Sm's empty 4f level may really lie below the conduction band, and narrow the gap.", "The gap in r²SCAN+rVV10 is typically 20 to 30% too narrow, by our tests.", "With spin–orbit coupling a gap in r²SCAN+rVV10 is usually too narrow, so it needn't be nearer the real one than the gap without.", "Its values with spin–orbit coupling are our DFT code's without it, plus the changes that VASP finds in r²SCAN, since our DFT code can't add it with our PAW files that hold 4f electrons in the core."], "values": {"formation_energy_eV_per_atom": -1.578, "energy_above_hull_meV_per_atom": 0, "band_gap_eV": 1.39, "gap_is_direct": false, "least_direct_gap_eV": 1.97, "density_g_per_cm3": 5.64, "volume_Å3_per_atom": 31.77, "magnetic_order_without_4f_moments": "none", "formation_energy_with_spin_orbit_eV_per_atom": -1.564, "band_gap_with_spin_orbit_eV": 1.08, "least_direct_gap_with_spin_orbit_eV": 1.84, "dimensions_of_bonding": 3, "is_polar": false, "nearest_neighbours_Å": {"Tb–Te": 3.1, "Sm–Te": 3.13, "Na–Te": 3.21}, "neighbours": {"Na1": "6 Te (4 at 3.21 and 2 at 3.24 Å) [NaTe₆ octahedron, angles 87 to 93°]", "Na2": "6 Te (2 at 3.21, 2 at 3.22 and 2 at 3.23 Å) [NaTe₆ octahedron, angles 86 to 93°]", "Sm": "6 Te at 3.13 Å [SmTe₆ octahedron]", "Tb": "6 Te at 3.10 Å [TbTe₆ octahedron]", "Te1": "1 Tb at 3.10 Å, 2 Sm at 3.13 Å and 3 Na (2 at 3.22 and 1 at 3.24 Å)", "Te2": "1 Tb at 3.10 Å, 2 Sm at 3.13 Å and 3 Na (2 at 3.21 and 1 at 3.23 Å)"}, "lowest_mixture_of_other_formulas": [{"formula": "NaSmTe2", "space_group": "R-3m", "share_of_atoms": 0.667, "formation_energy_eV_per_atom": -1.58, "structure_is_from": "the Materials Project"}, {"formula": "NaTbTe2", "space_group": "R-3m", "share_of_atoms": 0.333, "formation_energy_eV_per_atom": -1.575, "structure_is_by_analogy": true}], "energy_above_that_mixture_meV_per_atom": 0}, "structure": {"cell": {"a": 7.696, "b": 13.33, "c": 7.862, "beta": 109.04}, "sites": [["Na", "2a", 0, 0, 0], ["Na", "4g", 0, 0.3322, 0], ["Sm", "4h", 0, 0.1665, 0.5], ["Tb", "2d", 0, 0.5, 0.5], ["Te", "4i", 0.25, 0, 0.7389], ["Te", "8j", 0.2444, 0.3351, 0.7388]], "relaxed_in": "r²SCAN+rVV10", "before_relaxation": {"source": "a calculated one from the Alexandria database", "space_group": "C2/m", "cell": {"a": 7.765, "b": 13.449, "c": 8, "beta": 108.88}, "sites": [["Na", "2a", 0, 0, 0], ["Na", "4g", 0, 0.3323, 0], ["Sm", "4h", 0, 0.1665, 0.5], ["Tb", "2d", 0, 0.5, 0.5], ["Te", "4i", 0.249, 0, 0.7354], ["Te", "8j", 0.2432, 0.3352, 0.7354]]}}, "notes_on_the_results": {"notes": ["Through its 6 Te, each Na shares edges with 6 Na, 4 Sm and 2 Tb, and corners with 4 Sm and 2 Tb. Through its 6 Te, Sm shares edges with 6 Na, 3 Sm and 3 Tb, and corners with 6 Na. Through its 6 Te, Tb shares edges with 6 Na and 6 Sm, and corners with 6 Na.", "No moments survive from a start with parallel spins.", "The band gap is indirect, from Γ to the zone-boundary point k = (0, 1, 0). The least direct gap lies at a point near k = (0, 0.79, 0). Here k is in the reciprocal axes of the conventional cell.", "In VASP's r²SCAN, the gap with spin–orbit coupling is 1.12 eV, against 1.42 eV without it. Its band edges weren't searched for again with spin–orbit coupling, so its gap with that may be too wide."], "on_the_method": {"known_error": "On compounds with a large volume per atom in our tests, it missed measured formation enthalpies by 0.06 eV per atom and volumes by 1.7% on average. Its competing phases and elements may have used any of our builds. Put on one zero, their energies agreed within 0.13 meV per atom in nine of ten, but about one magnetic run in fifty ended in another state."}}, "run_times": {"relaxation_and_ground_state": ["The learned potential PET-OMat, first guess at the structure, which DFT may not use (12 atoms): 9 s on 4 vCPUs (Intel Xeon).", "Our DFT code, r²SCAN+rVV10 single point (12 atoms, 3×3×3 k-mesh, spin-polarised): 32 s on 4 vCPUs (Intel Xeon).", "Our DFT code, r²SCAN+rVV10 single point (12 atoms, 108 k-points): 19 s on 16 vCPUs (Intel Xeon).", "Our DFT code, r²SCAN+rVV10 relaxation (12 atoms, 3×3×3 k-mesh, 5 steps): 10 s on 16 vCPUs (Intel Xeon).", "Our DFT code, r²SCAN+rVV10 single point with band energies, 3 runs (12 atoms, 3×3×3 k-mesh): from 5 s (bands at 48 k-points) to 15 s (bands at 45 k-points) on 16 vCPUs, summing to 31 s."]}}